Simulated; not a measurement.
{"formula": "KCuPaSe3", "space_group": "Cmcm", "property": "electric field gradients and quadrupole couplings", "method": {"name": "r²SCAN+rVV10", "program": "dft", "known_error": "In our tests on 74 crystals, none a known magnet or with a U, 83 quadrupole couplings lay typically 10% from the measured ones, but small ones can be far off, and in four salts with nearly degenerate d orbitals Fe's Mössbauer splittings were mostly 1.6 to 3 times too large."}, "notes": ["The gradients are for atoms at rest. Vzz is the tensor's principal value of largest size. A coupling is the size of eQVzz/h, for the isotope's tabulated quadrupole moment Q (Stone, IAEA, INDC(NDS)-0833, 2021). A site's number counts its element's sites in the structure's order.", "Spin–orbit coupling is left out, which can move the gradients at and beside Pa. In our tests it moved some heavy elements' by next to nothing, and Bi's in Bi₂Se₃ by over half.", "The gradients are those of the magnetic state, whose order, uneven filling of the orbitals or slight distortion can give a site a gradient or an asymmetry that the structure's symmetry forbids. Where it makes a site's atoms differ, the largest is given. An NQR line leaves out the hyperfine field of that order, which would split it.", "The remaining notes are on the crystal's structure and ground state.", "Few compounds of Pa have been made, so a missing competing phase is likelier than usual.", "A partly filled 5f shell has several states in r²SCAN, and a calculation can end in one that is up to 0.1 eV per atom above the lowest, with another gap and another ranking of the magnetic orders.", "r²SCAN puts the filled 5f levels of protactinium too high and the empty ones too low, so the real gap may be much wider than r²SCAN's.", "With spin–orbit coupling a gap in r²SCAN+rVV10 is usually too narrow, so it needn't be nearer the real one than the gap without.", "r²SCAN+rVV10 can choose the wrong magnetic order, or give one to a crystal that really has none."], "caution": "Some of these results are doubtful; see the notes after them.", "structure": {"cell": {"a": 4.141, "b": 14.229, "c": 10.754}, "sites": [["K", "4c", 0, 0.2543, 0.25], ["Cu", "4c", 0, 0.5325, 0.25], ["Pa", "4a", 0, 0, 0], ["Se", "4c", 0, 0.9328, 0.25], ["Se", "8f", 0, 0.3693, 0.5648]], "relaxed_in": "r²SCAN+rVV10", "starting_structure": "a calculated one from the Open Quantum Materials Database"}, "values": {"sites": {"K": {"Vzz_1e21_V_per_m2": 0.32, "asymmetry": 0.8, "isotope": "39K", "quadrupole_coupling_size_MHz": 0.467, "highest_NQR_line_MHz": 0.257}, "Cu": {"Vzz_1e21_V_per_m2": 0.29, "asymmetry": 0.96, "Vzz_axis": "along b", "isotope": "63Cu", "quadrupole_coupling_size_MHz": 1.55, "highest_NQR_line_MHz": 0.887}, "Pa": {"Vzz_1e21_V_per_m2": null}, "Se1": {"Vzz_1e21_V_per_m2": 9.9, "asymmetry": 0.7}, "Se2": {"Vzz_1e21_V_per_m2": 11.4, "asymmetry": 0.06}}}, "ground_state": {"method": "r²SCAN+rVV10", "program": "dft", "energy_above_hull_meV_per_atom": 0, "magnetic_order": "antiferromagnetic"}, "notes_on_the_results": {"notes": ["In 10²¹ V/m², Vzz comes out as −7.8 (asymmetry 0.87) at Pa. That isn't given as a value, since the f shell may be partly filled, and this calculation can't be relied on for which of its orbitals are filled.", "By Löwdin's projections, Cu's d orbitals hold 9.78 electrons, and dxy + dx²−y² − (dxz + dyz)/2 − dz² is −0.02, with z along the axis of Vzz. These counts move charge from anions to cations, so they compare only between sites with like neighbours, and to about 0.03 electron. A positive imbalance makes Vzz more positive, but uneven p orbitals, which aren't counted, often outweigh it.", "Where the asymmetry is near 1, Vzz's sign and axis say little.", "The remaining notes are on the crystal's structure and ground state.", "The ground state's moments on protactinium are the spins alone, without the orbital moments that spin–orbit coupling brings. The real moments on protactinium, and their order, may be quite different, or they may vanish.", "The ground state's band edges weren't searched for again with spin–orbit coupling, so its gap with that may be too wide."]}, "run_times": {"this_property": ["r²SCAN+rVV10 single point with electric field gradients (24 atoms, 72 k-points, spin-polarised): 2.6 min on 16 vCPUs (Intel Xeon).", "r²SCAN+rVV10 single point (24 atoms, 72 k-points, spin-polarised): 5.4 min on 16 vCPUs (Intel Xeon).", "Together these used 2.2 vCPU-hours."]}}